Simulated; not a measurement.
{"formula": "CoUO4", "space_group": "Imma", "property": "relaxed structure and formation energy", "method": {"name": "r²SCAN+U (U = 2.3 eV on Co and 1 eV on uranium)", "program": "dft", "known_error": "On oxides and halides of Ce and uranium in our tests, it missed measured formation enthalpies by 0.04 eV per atom on average."}, "notes": ["A learned potential took the relaxation's first steps, and DFT finished it. No distortion of lower symmetry was looked for, except any that an order of spins or orbitals brings, so the crystal may be unstable against one.", "The values with spin–orbit coupling rest on a further run, with no atom moved and the spins started along c. All the others leave it out.", "The hull is built from a list of measured and predicted phases of these elements, in the same method. Most of those were relaxed by a learned potential and then loosely by DFT, which in a few left the potential's cell as it was.", "The energies of the metals with a U, and of O₂, F₂ and Cl₂, each have a shift that is fitted to measured formation enthalpies.", "A label such as O1 counts that element's sites, in the structure's order.", "The formation energy is relative to Co's fitted energy, uranium's fitted energy and O₂'s fitted energy.", "Our list of phases has no other structure of this formula, so none was compared.", "Uranium has no stable isotope, so this crystal is radioactive.", "Its gap is called direct or indirect in the zone of the magnetic cell, which is twice as large as the crystal's primitive cell and folds its bands.", "The formation energy isn't corrected for spin–orbit coupling.", "In our tests on oxides, the gap in r²SCAN with a U missed measured ones by 0.5 eV on average, and was about as often too wide as too narrow.", "With spin–orbit coupling a gap in r²SCAN+U is usually too narrow, so it needn't be nearer the real one than the gap without.", "r²SCAN+U can choose the wrong magnetic order, or give one to a crystal that really has none."], "caution": "Some of these results are doubtful; see the notes after them.", "values": {"formation_energy_eV_per_atom": -2.562, "energy_above_hull_meV_per_atom": 10, "band_gap_eV": 1.73, "gap_is_direct": true, "least_direct_gap_eV": 1.73, "density_g_per_cm3": 8.1, "volume_Å3_per_atom": 12.34, "magnetic_order": "antiferromagnetic", "kind_of_order_is_decided_in_this_method": true, "net_moment_μB_per_formula_unit": 0.0, "band_gap_with_spin_orbit_eV": 1.48, "dimensions_of_bonding": 3, "is_polar": false, "nearest_neighbours_Å": {"U–O": 1.95, "Co–O": 1.99}, "neighbours": {"Co": "6 O (2 at 1.99 and 4 at 2.19 Å) [CoO₆ octahedron, angles 73 to 107°]", "U": "6 O (2 at 1.95, 2 at 2.17 and 2 at 2.18 Å) [UO₆ octahedron, uneven bonds, angles 72 to 121°]", "O1": "1 Co at 1.99 Å and 2 U at 2.17 and 2.18 Å", "O2": "1 U at 1.95 Å and 2 Co at 2.19 Å"}, "shortest_distances_of_other_pairs_Å": {"Co–Co": 3.49, "U–U": 3.51, "Co–U": 3.53}, "lowest_mixture_of_other_formulas": [{"formula": "U13O34", "space_group": "Amm2", "share_of_atoms": 0.49, "formation_energy_eV_per_atom": -3.41, "structure_is_from": "the Materials Project"}, {"formula": "Co3O4", "space_group": "Fd-3m", "share_of_atoms": 0.365, "formation_energy_eV_per_atom": -1.309, "structure_is_from": "the Materials Project"}, {"formula": "CoU3O10", "space_group": "P-1", "share_of_atoms": 0.146, "formation_energy_eV_per_atom": -2.911, "structure_is_from": "our own calculations"}], "energy_above_that_mixture_meV_per_atom": 10}, "measured": ["Measured at an unlisted temperature: a = 6.497 Å, b = 6.952 Å and c = 6.497 Å (Bertaut et al., Journal de physique, 1962; COD 1008132). The relaxed volume is 0.9% larger. In the measured cell, the relaxed fractional coordinates put every atom within 0.06 Å of its measured place.", "The measured magnetic order of its Co atoms is antiferromagnetic, at low temperature (Bertaut et al., Journal de Physique et le Radium, 1962).", "The measured Néel temperature of its Co atoms is 12 K (Bertaut et al., Journal de Physique et le Radium, 1962).", "The measured Weiss temperature is −23 K (Bertaut et al., Journal de Physique et le Radium, 1962).", "A real order can be non-collinear, or repeat over a longer distance than any of the few arrangements that are calculated.", "Measured: volume 12.23 Å³/atom (diffraction)."], "structure": {"cell": {"a": 6.504, "b": 6.984, "c": 6.519}, "sites": [["Co", "4a", 0, 0, 0], ["U", "4e", 0, 0.25, 0.4707], ["O", "8h", 0, 0.0216, 0.6953], ["O", "8i", 0.2006, 0.25, 0.028]], "relaxed_in": "r²SCAN+U (U = 2.3 eV on Co and 1 eV on uranium)", "before_relaxation": {"source": "a measured one from the Crystallography Open Database", "space_group": "Imma", "cell": {"a": 6.497, "b": 6.952, "c": 6.497}, "sites": [["Co", "4a", 0, 0, 0], ["U", "4e", 0, 0.25, 0.475], ["O", "8h", 0, 0.016, 0.701], ["O", "8i", 0.204, 0.25, 0.033]]}}, "notes_on_the_results": {"notes": ["Through its 6 O, Co shares edges with 2 Co, and corners with 8 U. Through its 6 O, U shares edges with 2 U, and corners with 8 Co.", "The relaxed crystal is itself among the listed phases, one from the Materials Project, and the Materials Project or the COD lists a sample in its space group.", "Occupations of the d and f shells' natural orbitals, out of 1 for each spin, with U = 2.3 eV on Co and 1 eV on uranium: Co, majority 1.00, 0.99 × 3, 0.98 and minority 0.99, 0.98, 0.14, 0.09, 0.05; U, 0.42, 0.25, 0.20, 0.16, 0.12, 0.09, 0.02 in both spins.", "The electrons with a U may settle in several states, and this is the lowest that a search found in this cell."]}, "run_times": {"relaxation_and_ground_state": ["r²SCAN+U single point, 16 runs: from 14 s (12 atoms, 4×4×4 k-mesh, light settings) to 90 s (24 atoms, 32 k-points, spin-polarised, light settings) on 4 vCPUs (AMD EPYC), summing to 12 min.", "r²SCAN+U single point (24 atoms, 128 k-points, spin-polarised): 65 s on 16 vCPUs (AMD EPYC).", "r²SCAN+U search for the lowest filling of the orbitals, 2 runs (spin-polarised, light settings): 22 s (24 atoms, 16 k-points) and 68 s (12 atoms, 3×3×3 k-mesh) on 4 vCPUs (AMD EPYC).", "r²SCAN+U relaxation (12 atoms, 4×4×4 k-mesh, spin-polarised, 11 steps): 68 s on 16 vCPUs (AMD EPYC).", "r²SCAN+U single point with band energies, 4 runs (24 atoms, spin-polarised): from 24 s (24 k-points, bands at 10 k-points) to 77 s (128 k-points, bands at 86 k-points) on 16 vCPUs (AMD EPYC), summing to 3.4 min.", "r²SCAN+U+SOC single point with band energies, 2 runs (24 atoms, 24 k-points): 2.3 min (bands at 10 k-points) and 11 min (with a search for the band edges over many further k-points) on 16 vCPUs (AMD EPYC).", "Together these used 6.0 vCPU-hours."]}}